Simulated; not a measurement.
{"molecule": "S(NHMe)(NEtMe)", "what": "The cross section and rate for the ionisation of (ethylmethylamido)(methylamido)sulfur by electrons, with its polarisability, in the gas", "formula": "C4H12N2S", "ligands": {"NHMe": "methylamido", "NEtMe": "ethylmethylamido"}, "about": "Each species is calculated as one molecule in vacuum, in its lowest form found. Molecules are chosen to fill series, and some have never been made.", "series": ["The ions of M(NHMe)(NEtMe), in the gas", "The ions of S(NEtMe)X, in the gas"], "method": {"structure": "The lowest form found of the neutral, a singlet, from starts that the learned potential OrbMol-v2 proposed. It was relaxed in ωB97X-D3(BJ), in PySCF.", "cross_section": "The binary-encounter-Bethe (BEB) model of Kim and Rudd (Phys. Rev. A 50, 3954), a formula with no fitted constant, on the binding and kinetic energies of Hartree–Fock orbitals from PySCF 2.15.1. Those are in def2-TZVP. The level with the largest share (51%) of the orbital that ωB97X-D3(BJ)'s ion lacks is moved to ωB97M-V's vertical ionisation energy, as is any that lies above that, and the others keep Hartree–Fock's energies, which are often too deep. The rates depend strongly on those levels, so they're rougher than the peak. It's the total over all the ions that a collision gives, but leaves out excitation followed by autoionisation. Orbitals of like energies are listed together. Atoms beyond Ne have that basis uncontracted, and SBKJC core potentials, after Huo and Kim (Chem. Phys. Lett. 319, 576). Ionisation from those cores is left out.", "on_G₀W₀'s_levels": "The same sum, on ωB97X-D3(BJ)'s orbitals in that basis, with their binding energies from PySCF's G₀W₀ (density-fitted, by analytic continuation), and with no level moved. Each estimates a band of the photoelectron spectrum, without spin–orbit coupling, though beyond about 20 eV a real band often breaks up into satellites. Levels that DFT puts deeper than 40 eV only keep DFT's energies, and are marked so. A level's make-up is Löwdin's, in the free atoms' orbitals.", "dipole_and_polarisability": "ωB97M-V without its VV10 term, in PySCF, with all electrons in x2c-TZVPPall and diffuse functions. The polarisability is the electronic part alone, from the dipole in small static fields."}, "checks_against_measurements": ["On 13 measured peak cross sections of main-group molecules (etchants, CO2 and halides of Si, Ga, Ge and Sn), BEB on Hartree–Fock's levels is off by a mean of 1.54 Å² (20.6%), and it misses the limits that were set beforehand (20% in values, 50% in their differences, and 85% of those with the right sign). Its mean signed error is -9.8%, and its largest is 3.71 Å². Its differences between related molecules are 38% off, and 10 of the 11 that are clearly not zero have the right sign. On those 13, BEB on G₀W₀'s levels is off by 22.7%, and misses the limits too. On 7 more (alcohols, oxides of nitrogen and C2H2), which are too few to judge, the two are off by 12.5% and 20.6%, or 16.1% and 19.5% with a rough value for SiMe4.", "The rates, and the cross sections away from the peak, aren't checked.", "On 240 measured photoelectron bands up to 20 eV, of 50 small closed-shell molecules with no metal (matched in order), G₀W₀ is off by a mean of 0.24 eV (1.6%) and at most 1.0 eV, which passes the limit of 3% that was set beforehand. On 58 measured first bands of closed shells, many with heavy atoms, G₀W₀ is off by a mean of 0.15 eV (1.3%) and at most 0.5 eV, which passes the limit of 3% that was set beforehand. Radicals' aren't checked.", "On 16 measured polarisabilities (of hydrides, halides, three metallocenes and OsO4), ωB97M-V is off by a mean of 0.31 Å³ (3.6%), which passes the limit of 6% that was set beforehand, as do its trends. It had no case like this one, so this counts as unchecked."], "vertical_ionisation_energy_eV": {"ωB97M-V": 8.37, "PBE0-D3(BJ)": 8.14, "r²SCAN-D4": 7.95, "B2GP-PLYP-D3(BJ)": 8.4, "CCSD(T)": 8.43}, "Hartree–Fock_orbitals_[binding_eV,kinetic_eV,electrons]": [[9.3, 26.2, 2, "moved to the ionisation energy"], [9.8, 44.1, 2], [10.8, 42.3, 2], [12.8, 30.8, 2], [13.3, 30.3, 2], [14.1, 31.8, 4], [14.9, 29.4, 4], [16.0, 28.8, 4], [16.7, 31.2, 2], [17.1, 32.3, 2], [17.6, 28.2, 2], [18.5, 31.3, 2], [21.3, 34.8, 2], [23.2, 34.9, 2], [24.9, 36.9, 2], [26.1, 31.5, 2], [27.7, 35.5, 2], [32.4, 47.8, 2], [34.0, 40.6, 2], [306.0, 436.0, 8], [423.6, 601.9, 4]], "BEB_cross_section_Å²": {"10 eV": 0.401, "12 eV": 1.19, "15 eV": 2.73, "20 eV": 6.56, "30 eV": 12.5, "50 eV": 17.6, "70 eV": 18.7, "100 eV": 18.2, "200 eV": 14.4, "500 eV": 8.45, "1000 eV": 5.11}, "its_peak": {"eV": 74, "Å²": 18.7}, "BEB_rate_coefficient_for_Maxwellian_electrons_m³_per_s": {"kT = 2 eV": {"value": 6.2e-16, "with_the_methods'_highest_and_lowest_ionisation_energies": [6.1e-16, 7.5e-16]}, "kT = 3 eV": {"value": 4.2e-15, "with_the_methods'_highest_and_lowest_ionisation_energies": [4.2e-15, 4.8e-15]}, "kT = 5 eV": {"value": 2.5e-14, "with_the_methods'_highest_and_lowest_ionisation_energies": [2.5e-14, 2.7e-14]}, "kT = 10 eV": {"value": 1.3e-13, "with_the_methods'_highest_and_lowest_ionisation_energies": [1.3e-13, 1.3e-13]}}, "on_G₀W₀'s_levels": {"G₀W₀_levels_[binding_eV,kinetic_eV,electrons,make-up]": [[8.6, 33.7, 2, "53% S 3p, 32% N 2p"], [8.8, 38.4, 2, "47% N 2p, 36% S 3p"], [9.8, 44.2, 2, "62% N 2p"], [12.0, 31.2, 2, "29% S 3p, 29% C 2p"], [12.5, 30.6, 2, "42% C 2p, 37% H 1s"], [13.3, 32.4, 4, "54% C 2p, 32% H 1s"], [14.0, 30.0, 4, "57% C 2p, 32% H 1s"], [15.0, 28.9, 4, "51% C 2p, 26% H 1s"], [15.4, 31.5, 2, "48% C 2p, 25% N 2p"], [15.8, 33.2, 2, "37% C 2p, 30% N 2p"], [16.2, 29.2, 2, "49% C 2p, 21% N 2p"], [17.1, 31.9, 2, "39% N 2p, 29% C 2p"], [19.1, 36.0, 2, "27% H 1s, 22% C 2p"], [20.7, 36.4, 2, "27% H 1s, 25% C 2s"], [22.1, 37.9, 2, "35% C 2s, 30% H 1s"], [22.9, 32.6, 2, "33% C 2s, 26% N 2p"], [24.2, 35.9, 2, "49% C 2s, 23% H 1s"], [27.7, 48.6, 2, "49% N 2s"], [28.9, 40.3, 2, "44% N 2s"], [280.0, 435.5, 8, "99% C 1s", "DFT's"], [392.4, 601.4, 4, "100% N 1s", "DFT's"]], "BEB_cross_section_Å²": {"10 eV": 0.466, "12 eV": 1.39, "15 eV": 3.39, "20 eV": 7.94, "30 eV": 14.6, "50 eV": 20.0, "70 eV": 21.0, "100 eV": 20.3, "200 eV": 15.9, "500 eV": 9.27, "1000 eV": 5.59}, "its_peak": {"eV": 72, "Å²": 21.0}, "BEB_rate_coefficient_for_Maxwellian_electrons_m³_per_s": {"kT = 2 eV": 7.3e-16, "kT = 3 eV": 5.1e-15, "kT = 5 eV": 3e-14, "kT = 10 eV": 1.5e-13}, "agreement": "Its first level, at 8.61 eV, is 3% above ωB97M-V's vertical ionisation energy. Its peak is 12% above that on Hartree–Fock's levels, and its rate at kT = 3 eV is 20% above theirs."}, "in_ωB97M-V": {"dipole_moment_D": 2.49, "mean_polarisability_Å³": 13.6}, "atoms_in_ωB97X-D3(BJ)_Å": "S 0.000 0.000 0.000; C -1.343 2.283 -0.610; N -0.089 1.653 -0.224; H -2.156 1.836 -0.019; H -1.589 2.160 -1.680; H -1.305 3.361 -0.384; H 0.734 2.068 -0.638; C -1.743 -2.207 -2.771; C -1.501 -0.880 -2.057; N -0.164 -0.790 -1.466; C 0.917 -0.609 -2.422; H -1.074 -2.341 -3.634; H -2.778 -2.254 -3.146; H -1.584 -3.048 -2.079; H -2.224 -0.765 -1.237; H -1.673 -0.039 -2.760; H 0.896 -1.406 -3.181; H 0.853 0.364 -2.950; H 1.880 -0.661 -1.895", "run_times": ["ωB97X-D3(BJ) relaxations of a neutral species, with its vibrations, and its single points in four functionals and with spin–orbit coupling, and its ions at that structure, its Hartree–Fock orbitals and its dipole in small fields, in PySCF (19 atoms): 801 s on 8 vCPUs (AMD EPYC).", "ωB97X-D3(BJ) single points of a neutral and its cation, with the neutral's Hartree–Fock orbitals and G0W0 levels, in PySCF (19 atoms): 104 s on 8 vCPUs (AMD EPYC)."]}